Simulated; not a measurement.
{"property": "hyperfine couplings of a paramagnetic defect, as ESR and ENDOR would see them", "host": "monoclinic ZrO₂", "formula": "ZrO2", "defect": "Mg on a site of Zr next to Si on a site of Zr", "symbol": "Mg_Zr–Si_Zr", "charge": -1, "spin_S": "1/2", "method": "Every coupling is calculated by DFT, and not measured, in the plane-wave PAW program VASP 6.6.1 (a patched build), with the tensors as in Szász, Hornos, Marsman and Gali (Phys. Rev. B 88, 075202). Each is under its method's name: the screened hybrid HSE06; DD-PBE0, an unscreened hybrid with a share of 1/ε∞ = 0.206 of exact exchange (with ε∞ from r²SCAN in our DFT code); the meta-GGA r²SCAN; or the GGA PBEsol. With less exact exchange a trapped carrier tends to spread further. The cell has 144 sites, on r²SCAN's lattice from our DFT code, with the Γ point alone, a cutoff of 405 eV and the PAW files Mg_pv, O, Si_GW and Zr_sv_GW. The starting structure and the spin came from an earlier search over sites, shapes and spins, in r²SCAN and HSE06 in our DFT code. HSE06 relaxed it at that spin, aiming at forces under 0.05 eV/Å. Each method was then made self-consistent at that one structure and spin, from HSE06's orbitals. The contact term includes VASP's perturbative term for the core's polarisation at O, which VASP finds with a GGA's potential in every method. It leaves out the frozen core's polarisation at Mg, Si and Zr. The calculation is scalar-relativistic, with no spin–orbit coupling, and so has no g shift and no orbital term. It has no vibrations either. Nuclear spins, moments and abundances are from EasySpin's table, after Stone (IAEA INDC(NDS)-0658 and 0650).", "lab_check": "For nuclei other than transition-metal guests' own, the method passed its check against 73 measured couplings of 45 centres: HSE06's median error in a coupling's size was 7%, with 65 within 30%. DD-PBE0's was 7%, r²SCAN's 10% and PBEsol's 19%. HSE06's median error in 16 measured quadrupole couplings' sizes was 8%, and 58 of 71 centres had the point group of their source's model. Signs weren't checked, and many of the measured values were read from abstracts or from others' tables. Another 8 measured centres have no finished calculation.", "known_error": "In tests in HSE06 on a few centres, the largest coupling of the atom with the most spin changed by up to 7% in a cell twice as large (5 centres, in SiC, AlN, Si₃N₄ and HfO₂), by up to 3% with a higher cutoff and finer grids (9 centres), and by under 1% when relaxed further (10). In the first two of those tests, weaker couplings changed by up to 11% and 6%. All of those were at the Γ point. For five more centres in smaller cells of InGaZnO₄, In₂O₃ and ZnO, three of them at a mean-value point, the higher cutoff and finer grids changed none by over 4%. In narrower gaps the spin reaches further, and the errors are larger: for Se⁺ in Si, in PBEsol, 512 sites on a mesh changed the nearest Si's coupling by about 20%, and a weaker one by over a factor of two. Each PAW file was tested on a few small radicals or free ions, against all-electron X2C in PySCF in the same functional, with the coupling's operator by our own code. Each isotope below has VASP's error in a for the worst test with s-like spin, and for the worst with pure p or d spin, whose a comes from polarisation alone, where there was such a test. Those errors are percentages of the all-electron HSE06 value, and a positive one lies on the side away from zero. With p or d spin, much of r²SCAN's and PBEsol's difference from HSE06 in a is this error in the core's treatment, so b and the atoms' spins compare the functionals more fairly. The field gradients weren't tested in that way. Quadrupole couplings of B, Zn, Ga, Ge and In may be somewhat off. Searching 61 defects again, with three times the random moves, found a lower state at 7 of their 183 stable charges (4%).", "definitions": "Couplings are for H = S·A·I, with the state's whole spin S, and include the sign of the isotope's magnetic moment. The isotropic part a is the contact term. The axial part b is half of the dipolar principal value of largest size, so an axial tensor has a + 2b along its axis and a − b across it. At g = 2, 28.0 MHz splits a line by 1 mT. Vzz is the electric field gradient's principal value of largest size, and η is |Vxx − Vyy|/|Vzz|. In the methods other than HSE06, b and Vzz are from the principal values whose axes lie nearest to HSE06's. An atom's spin is the net spin, in electrons, of all the space that is nearer to it than to any other atom, so a vacancy's is shared among its neighbours. The parts by angular momentum are those within its PAW sphere, which misses much of a diffuse orbital and can take in some of a neighbour's. Places are in Å from the defect's middle. They and the axes are in the Cartesian frame of the primitive cell below. A small v is a vacancy.", "notes": ["In the search this charge was never the lowest, at any Fermi level in the gap, so it would be seen only out of equilibrium, as after light or irradiation.", "A small a of Zr is rough, and wasn't used in finding the point group. The couplings were calculated with VASP's fine grid doubled. "], "structure_in_HSE06": {"in_words": "One Mg lies on a 7-fold site of Zr, with 7 O at 2.04 to 2.42 Å. One Si lies between the sites, with 4 O at 1.60 to 1.68 Å. A 7-fold site of Zr is empty, 4.07 Å from the Mg and 1.45 Å from the Si. Those two atoms are 2.97 Å apart.", "atoms_as_element_x_y_z_spin": ["Mg -1.64 -1.64 -0.05 0.00", "Si 0.33 0.51 0.47 0.00", "O -0.36 -0.08 -0.86 0.03", "O 0.10 2.14 0.50 0.01", "O 1.81 -0.17 0.88 0.00", "O -0.54 -0.31 1.64 0.00", "O 0.09 -2.62 0.42 0.00", "O -2.33 -3.01 -1.44 0.00", "O -2.74 -3.08 1.24 0.00", "O -3.13 -0.36 1.06 0.00", "O 2.96 2.37 -1.56 0.03", "O -2.82 -0.40 -1.70 0.00", "O 0.48 1.88 -2.52 0.86", "O 2.55 -0.56 -1.75 0.00", "O 2.59 2.36 1.43 0.00"]}, "spin_on_all_atoms_by_element": {"HSE06": {"Mg": 0.0, "O": 1.03, "Si": 0.0, "Zr": -0.03}, "DD-PBE0": {"Mg": 0.0, "O": 1.03, "Si": 0.0, "Zr": -0.03}, "r²SCAN": {"Mg": 0.0, "O": 1.03, "Si": 0.0, "Zr": -0.04}, "PBEsol": {"Mg": 0.0, "O": 1.03, "Si": 0.0, "Zr": -0.03}}, "isotopes": {"²⁹Si": {"I": "1/2", "γ/2π_MHz/T": -8.465, "natural_abundance_percent": 4.6832, "tests_on_radicals": {"with s-like spin": {"all_electron_a_in_HSE06_MHz": -416, "VASP's_error_percent": {"HSE06": 1, "r²SCAN": -5, "PBEsol": 2}}, "with pure p spin": {"all_electron_a_in_HSE06_MHz": -145, "VASP's_error_percent": {"HSE06": 3, "r²SCAN": -15, "PBEsol": 8}}, "VASP's_error_in_b_in_HSE06_percent": -1}}, "²⁵Mg": {"I": "5/2", "γ/2π_MHz/T": -2.608, "Q_barn": 0.199, "natural_abundance_percent": 10.0, "tests_on_radicals": {"with s-like spin": {"all_electron_a_in_HSE06_MHz": -177, "VASP's_error_percent": {"HSE06": 0, "r²SCAN": -6, "PBEsol": 0}}, "VASP's_error_in_b_in_HSE06_percent": 1}}, "¹⁷O": {"I": "5/2", "γ/2π_MHz/T": -5.774, "Q_barn": -0.0256, "natural_abundance_percent": 0.038, "tests_on_radicals": {"with s-like spin": {"all_electron_a_in_HSE06_MHz": -275, "VASP's_error_percent": {"HSE06": 3, "r²SCAN": 15, "PBEsol": 6}}, "with pure p spin": {"all_electron_a_in_HSE06_MHz": -58.8, "VASP's_error_percent": {"HSE06": 5, "r²SCAN": 69, "PBEsol": 19}}, "VASP's_error_in_b_in_HSE06_percent": 2}}, "⁹¹Zr": {"I": "5/2", "γ/2π_MHz/T": -3.975, "Q_barn": -0.176, "natural_abundance_percent": 11.22, "tests_on_radicals": {"with pure d spin": {"all_electron_a_in_HSE06_MHz": 241, "VASP's_error_percent": {"HSE06": 16, "r²SCAN": 58}}, "with s-like spin": {"all_electron_a_in_HSE06_MHz": -255, "VASP's_error_percent": {"HSE06": -12, "r²SCAN": -9, "PBEsol": -10}}, "VASP's_error_in_b_in_HSE06_percent": 0}}}, "about_the_shells": "No symmetry was imposed on the runs. The approximate point group has those of the crystal's operations that keep the nearby atoms within 0.07 Å (0.2 Å in a flexible network, if its bonds match), and the main spins and their couplings within 15%, in HSE06 or on a mesh if one was run. Spins and tensors are averaged over it, since the supercell and its k-point often have less symmetry than the defect. Where they split like nuclei by more than that, the group found is too low. A shell is the nuclei of one element that lie about as far from the defect's middle and whose principal values match within about 5% of the largest, by symmetry or by chance. Its values are their mean, and its place, neighbours and axis are those of one of them. Only the defect's own atoms, those with the most spin and the most strongly coupled are given, and none that lies nearly as close to the defect's image in the next cell. The values are for one frozen structure, whose spin can be gathered on fewer atoms than ESR finds. A real centre that hops or tunnels between like distortions shows their average, and one on another of the host's sites may differ.", "approximate_point_group": "C1", "shells": [{"nucleus": "²⁹Si", "count": 1, "role": "the defect's own", "place_Å": "0.33 0.51 0.47", "from_the_nearest_atom_with_the_most_spin_Å": 3.28, "neighbours": "4 O at 1.60 to 1.68 Å", "spin_on_each_atom": {"HSE06": -0.001, "DD-PBE0": -0.001, "r²SCAN": -0.001, "PBEsol": 0.0}, "isotropic_a_MHz": {"HSE06": 1.47, "DD-PBE0": 1.52, "r²SCAN": 1.93, "PBEsol": 2.33}, "axial_b_MHz": {"HSE06": -0.45, "DD-PBE0": -0.44, "r²SCAN": -0.45, "PBEsol": -0.42}, "principal_values_in_HSE06_MHz": [1.97, 1.87, 0.58], "axis_of_b_in_HSE06": "-0.03 -0.44 0.90"}, {"nucleus": "²⁵Mg", "count": 1, "role": "the defect's own", "place_Å": "-1.64 -1.64 -0.05", "from_the_nearest_atom_with_the_most_spin_Å": 4.79, "neighbours": "7 O at 2.04 to 2.42 Å", "spin_on_each_atom": {"HSE06": 0.001, "DD-PBE0": 0.001, "r²SCAN": 0.001, "PBEsol": 0.001}, "isotropic_a_MHz": {"HSE06": -0.07, "DD-PBE0": -0.07, "r²SCAN": -0.08, "PBEsol": -0.02}, "axial_b_MHz": {"HSE06": -0.08, "DD-PBE0": -0.09, "r²SCAN": -0.1, "PBEsol": -0.1}, "principal_values_in_HSE06_MHz": [-0.23, 0.01, 0.01], "axis_of_b_in_HSE06": "0.53 0.72 -0.45", "quadrupole_coupling_eQVzz/h_MHz": {"HSE06": 4.75, "DD-PBE0": 4.72, "r²SCAN": 4.73, "PBEsol": 4.49}, "η_in_HSE06": 0.27}, {"nucleus": "¹⁷O", "count": 1, "role": "the one with the most spin in HSE06", "place_Å": "0.48 1.88 -2.52", "neighbours": "2 Zr at 2.09 to 2.15 Å", "spin_on_each_atom": {"HSE06": 0.857, "DD-PBE0": 0.84, "r²SCAN": 0.799, "PBEsol": 0.677}, "spin_in_its_sphere_in_HSE06": {"s": 0.012, "p": 0.691}, "isotropic_a_MHz": {"HSE06": -47.4, "DD-PBE0": -43.5, "r²SCAN": -94.9, "PBEsol": -26.0}, "core's_part_of_a_in_HSE06_MHz": 109, "axial_b_MHz": {"HSE06": -127, "DD-PBE0": -125, "r²SCAN": -120, "PBEsol": -99.6}, "principal_values_in_HSE06_MHz": [-302, 81.0, 78.6], "axis_of_b_in_HSE06": "0.33 -0.29 0.90", "quadrupole_coupling_eQVzz/h_MHz": {"HSE06": -14.5, "DD-PBE0": -14.2, "r²SCAN": -13.3, "PBEsol": -10.6}, "η_in_HSE06": 0.25}, {"nucleus": "¹⁷O", "count": 1, "place_Å": "0.93 2.59 -4.88", "from_the_nearest_atom_with_the_most_spin_Å": 2.51, "neighbours": "3 Zr at 2.06 to 2.18 Å", "spin_on_each_atom": {"HSE06": 0.081, "DD-PBE0": 0.089, "r²SCAN": 0.101, "PBEsol": 0.134}, "spin_in_its_sphere_in_HSE06": {"s": 0.003, "p": 0.072}, "isotropic_a_MHz": {"HSE06": -17.1, "DD-PBE0": -16.3, "r²SCAN": -21.5, "PBEsol": -12.4}, "core's_part_of_a_in_HSE06_MHz": 11.9, "axial_b_MHz": {"HSE06": -14.2, "DD-PBE0": -15.2, "r²SCAN": -17.0, "PBEsol": -20.8}, "principal_values_in_HSE06_MHz": [-45.5, -3.08, -2.65], "axis_of_b_in_HSE06": "-0.35 -0.41 0.84", "quadrupole_coupling_eQVzz/h_MHz": {"HSE06": -0.92, "DD-PBE0": -1.06, "r²SCAN": -1.35, "PBEsol": -1.86}, "η_in_HSE06": 0.95}, {"nucleus": "¹⁷O", "count": 1, "place_Å": "2.96 2.37 -1.56", "from_the_nearest_atom_with_the_most_spin_Å": 2.71, "neighbours": "3 Zr at 2.09 to 2.17 Å", "spin_on_each_atom": {"HSE06": 0.035, "DD-PBE0": 0.038, "r²SCAN": 0.046, "PBEsol": 0.064}, "spin_in_its_sphere_in_HSE06": {"s": 0.001, "p": 0.032}, "isotropic_a_MHz": {"HSE06": -7.77, "DD-PBE0": -7.48, "r²SCAN": -10.0, "PBEsol": -6.19}, "core's_part_of_a_in_HSE06_MHz": 5.18, "axial_b_MHz": {"HSE06": -6.34, "DD-PBE0": -6.78, "r²SCAN": -8.04, "PBEsol": -9.99}, "principal_values_in_HSE06_MHz": [-20.4, -1.59, -1.26], "axis_of_b_in_HSE06": "0.97 0.23 0.03", "quadrupole_coupling_eQVzz/h_MHz": {"HSE06": 1.19, "DD-PBE0": 1.16, "r²SCAN": 1.08, "PBEsol": 1.08}, "η_in_HSE06": 0.83}, {"nucleus": "¹⁷O", "count": 1, "place_Å": "-0.36 -0.08 -0.86", "from_the_nearest_atom_with_the_most_spin_Å": 2.7, "neighbours": "1 Si at 1.60 Å, 1 Zr at 2.10 Å and 1 Mg at 2.18 Å", "spin_on_each_atom": {"HSE06": 0.026, "DD-PBE0": 0.028, "r²SCAN": 0.033, "PBEsol": 0.044}, "spin_in_its_sphere_in_HSE06": {"s": 0.001, "p": 0.024}, "isotropic_a_MHz": {"HSE06": -5.55, "DD-PBE0": -5.29, "r²SCAN": -6.89, "PBEsol": -3.88}, "core's_part_of_a_in_HSE06_MHz": 3.9, "axial_b_MHz": {"HSE06": -5.03, "DD-PBE0": -5.34, "r²SCAN": -6.24, "PBEsol": -7.5}, "principal_values_in_HSE06_MHz": [-15.6, -0.59, -0.44], "axis_of_b_in_HSE06": "0.39 0.70 -0.59", "quadrupole_coupling_eQVzz/h_MHz": {"HSE06": -3.07, "DD-PBE0": -3.03, "r²SCAN": -2.82, "PBEsol": -2.68}, "η_in_HSE06": 0.64}, {"nucleus": "⁹¹Zr", "count": 1, "place_Å": "1.85 3.37 -3.06", "from_the_nearest_atom_with_the_most_spin_Å": 2.09, "neighbours": "7 O at 2.09 to 2.19 Å", "spin_on_each_atom": {"HSE06": -0.018, "DD-PBE0": -0.018, "r²SCAN": -0.02, "PBEsol": -0.018}, "spin_in_its_sphere_in_HSE06": {"s": -0.003, "p": -0.001, "d": -0.014}, "isotropic_a_MHz": {"HSE06": 13.2, "DD-PBE0": 12.2, "r²SCAN": 12.9, "PBEsol": 10.8}, "axial_b_MHz": {"HSE06": 0.5, "DD-PBE0": 0.47, "r²SCAN": 0.47, "PBEsol": 0.26}, "principal_values_in_HSE06_MHz": [14.2, 12.9, 12.6], "axis_of_b_in_HSE06": "-0.11 -0.34 0.93", "quadrupole_coupling_eQVzz/h_MHz": {"HSE06": -34.0, "DD-PBE0": -33.8, "r²SCAN": -32.8, "PBEsol": -31.7}, "η_in_HSE06": 0.42}, {"nucleus": "⁹¹Zr", "count": 1, "place_Å": "-1.25 0.60 -2.64", "from_the_nearest_atom_with_the_most_spin_Å": 2.15, "neighbours": "7 O at 2.04 to 2.30 Å", "spin_on_each_atom": {"HSE06": -0.01, "DD-PBE0": -0.01, "r²SCAN": -0.011, "PBEsol": -0.009}, "spin_in_its_sphere_in_HSE06": {"s": -0.002, "d": -0.009}, "isotropic_a_MHz": {"HSE06": 8.79, "DD-PBE0": 8.41, "r²SCAN": 8.85, "PBEsol": 6.99}, "axial_b_MHz": {"HSE06": -0.57, "DD-PBE0": -0.59, "r²SCAN": -0.62, "PBEsol": -0.73}, "principal_values_in_HSE06_MHz": [9.9, 8.83, 7.64], "quadrupole_coupling_eQVzz/h_MHz": {"HSE06": -16.1, "DD-PBE0": -16.2, "r²SCAN": -16.4, "PBEsol": -17.0}, "η_in_HSE06": 0.55}], "agreement_between_methods": {"about": "Each is against HSE06. The overlap is 1 − Σ|s − s′|/Σ(|s| + |s′|) over all atoms, and is 1 where their spins are the same. The counts and the mean are over the shells above that have a principal value of 5 MHz or more in HSE06, and the mean is of the changes' sizes, in the principal value whose axis lies nearest to that of HSE06's largest. DD-PBE0 has nearly HSE06's share of exact exchange in this host, so their agreement is little test.", "DD-PBE0": {"overlap_of_the_atoms'_spins": 0.98, "shells_with_the_same_sign_of_a": "6 of 6", "same_strongest_shell": true, "mean_change_in_the_largest_principal_value_percent": 4}, "r²SCAN": {"overlap_of_the_atoms'_spins": 0.94, "shells_with_the_same_sign_of_a": "6 of 6", "same_strongest_shell": true, "mean_change_in_the_largest_principal_value_percent": 15}, "PBEsol": {"overlap_of_the_atoms'_spins": 0.83, "shells_with_the_same_sign_of_a": "6 of 6", "same_strongest_shell": true, "mean_change_in_the_largest_principal_value_percent": 22}}, "host_crystal": {"space_group": "P2_1/c", "primitive_cell_Å": ["5.1534 0.0000 -0.0098", "0.0000 5.2249 0.0000", "-0.8617 0.0000 5.2606"], "supercell_matrix": [[-1, -2, -1], [1, -2, 1], [-2, 1, 1]], "nearest_image_Å": 12.5}, "run_times": ["a rough start in PBEsol or PBEsol+U, an HSE06 relaxation, and the couplings in HSE06 and then in the three other methods, in VASP (144 atoms): 11,080 s on 16 vCPUs (AMD EPYC)."]}